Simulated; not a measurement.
{"formula": "Ta2Ni2GeSi", "space_group": "Pmc2_1", "property": "relaxed structure and formation energy", "method": {"name": "r²SCAN", "program": "dft", "known_error": "On alloys and other crystals with few anions or none in our tests, it missed measured formation enthalpies by 0.05 eV per atom and volumes by 1.5% on average. Its competing phases and elements may have used any of our builds. Put on one zero, their energies agreed within 0.13 meV per atom in nine of ten, but about one magnetic run in fifty ended in another state."}, "notes": ["A learned potential took the relaxation's first steps, and DFT finished it. No distortion of lower symmetry was looked for, except any that an order of spins or orbitals brings, so the crystal may be unstable against one.", "The values with spin–orbit coupling rest on a further run, with no atom moved. All the others leave it out.", "The hull is built from a list of measured and predicted phases of these elements, in the same method. Most of those were relaxed by a learned potential and then loosely by DFT, which in a few left the potential's cell as it was.", "In our tests the cohesive energies of 22 transition metals missed by 0.4 eV per atom on average, and a compound carries its elements' errors in proportion.", "The states at the Fermi level are averaged over about 0.1 eV.", "A label such as Ta1 counts that element's sites, in the structure's order.", "Our list of phases has no other structure of this formula, so none was compared."], "values": {"formation_energy_eV_per_atom": -0.583, "energy_above_hull_meV_per_atom": 0, "cohesive_energy_eV_per_atom": 6.21, "band_gap_eV": 0.0, "states_at_fermi_level_per_eV_per_atom": 0.5, "unenhanced_sommerfeld_coefficient_mJ_per_K2_per_mol_of_atoms": 1.17, "density_g_per_cm3": 11.79, "volume_Å3_per_atom": 13.61, "magnetic_order": "none", "formation_energy_with_spin_orbit_eV_per_atom": -0.582, "band_gap_with_spin_orbit_eV": 0.0, "states_at_fermi_level_with_spin_orbit_per_eV_per_atom": 0.5, "dimensions_of_bonding": 3, "is_polar": true, "nearest_neighbours_Å": {"Ni–Si": 2.27, "Ni–Ge": 2.34, "Ta–Si": 2.63}, "neighbours": {"Ta1": "4 Si (2 at 2.66 and 2 at 2.68 Å), 1 Ge at 2.67 Å, 6 Ni at 2.74 to 2.89 Å and 4 Ta (2 at 3.11 and 2 at 3.28 Å)", "Ta2": "1 Si at 2.63 Å, 4 Ge (2 at 2.67 and 2 at 2.68 Å), 6 Ni at 2.83 to 3.00 Å and 4 Ta (2 at 3.11 and 2 at 3.29 Å)", "Ni1": "2 Si at 2.27 Å, 2 Ge at 2.38 and 2.40 Å, 6 Ta at 2.79 to 2.89 Å and 2 Ni at 2.89 Å [distorted cuboctahedron]", "Ni2": "2 Si at 2.31 and 2.33 Å, 2 Ge at 2.34 Å, 6 Ta at 2.74 to 3.00 Å and 2 Ni at 2.89 Å [distorted cuboctahedron]", "Ge": "4 Ni (2 at 2.34, 1 at 2.38 and 1 at 2.40 Å) and 5 Ta (3 at 2.67 and 2 at 2.68 Å)", "Si": "4 Ni (2 at 2.27, 1 at 2.31 and 1 at 2.33 Å) and 5 Ta (1 at 2.63, 2 at 2.66 and 2 at 2.68 Å)"}, "shortest_distances_of_other_pairs_Å": {"Ge–Si": 3.65, "Ge–Ge": 3.65, "Si–Si": 3.66}, "lowest_mixture_of_other_formulas": [{"formula": "TaNiGe", "space_group": "Pnma", "share_of_atoms": 0.5, "formation_energy_eV_per_atom": -0.451, "structure_is_from": "the Materials Project"}, {"formula": "TaNiSi", "space_group": "Pnma", "share_of_atoms": 0.5, "formation_energy_eV_per_atom": -0.715, "structure_is_from": "the Materials Project"}], "energy_above_that_mixture_meV_per_atom": 0}, "structure": {"cell": {"a": 3.703, "b": 7.086, "c": 6.226}, "sites": [["Ta", "2a", 0, 0.0719, 0], ["Ta", "2b", 0.5, 0.4241, 0.0321], ["Ni", "2a", 0, 0.3142, 0.353], ["Ni", "2b", 0.5, 0.1708, 0.6709], ["Ge", "2a", 0, 0.3653, 0.7306], ["Si", "2b", 0.5, 0.136, 0.2981]], "relaxed_in": "r²SCAN", "before_relaxation": {"source": "a guess, made by putting other elements into another crystal's structure, and relaxing or resizing it with learned potentials", "space_group": "Pmc2_1", "cell": {"a": 3.7, "b": 7.111, "c": 6.217}, "sites": [["Ta", "2a", 0, 0.0715, 0], ["Ta", "2b", 0.5, 0.4243, 0.0322], ["Ni", "2a", 0, 0.3146, 0.3522], ["Ni", "2b", 0.5, 0.1698, 0.6715], ["Ge", "2a", 0, 0.3651, 0.7311], ["Si", "2b", 0.5, 0.1363, 0.2987]]}}, "notes_on_the_results": {"notes": ["The formation energy is relative to bcc Ta, ferromagnetic fcc Ni, diamond Ge and diamond Si.", "The relaxed crystal is itself among the listed phases, one built by analogy with a form of Mn₂Ni₂GeSi.", "No lower state came from starting with parallel or opposed spins."]}, "run_times": {"relaxation_and_ground_state": ["The learned potential PET-OMat, first guess at the structure, which DFT may not use (12 atoms): 11 s on 4 vCPUs (AMD EPYC).", "r²SCAN single point, 7 runs (12 atoms): from 17 s (224 k-points, light settings) to 43 s (224 k-points, spin-polarised, light settings) on 4 vCPUs (Intel Xeon), summing to 4.0 min.", "r²SCAN single point, 4 runs (spin-polarised, light settings): from 15 s to 42 s (both of those: 12 atoms, 224 k-points) on 16 vCPUs, summing to 2.0 min.", "r²SCAN relaxation (12 atoms, 240 k-points, 5 steps): 28 s on 16 vCPUs (Intel Xeon).", "r²SCAN single point with band energies (12 atoms, 280 k-points, bands at 246 k-points): 11 s on 16 vCPUs (AMD EPYC).", "r²SCAN single point with density of states (12 atoms, 108 k-points, 864-point k-mesh for the density of states): 7 s on 16 vCPUs (AMD EPYC).", "r²SCAN+SOC single point with density of states (12 atoms, 108 k-points, 864-point k-mesh for the density of states): 64 s on 16 vCPUs (Intel Xeon).", "Together these used 79 vCPU-minutes."]}}